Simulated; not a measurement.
{"formula": "YInI6", "space_group": "C2", "property": "band gap", "method": {"name": "HSE06, without phonons or spin–orbit coupling, but for the values that name the coupling", "program": "dft", "known_error": "In our tests on 31 oxides and halides of Zn, Cd, Ga, In, Ge, Sn or Sb, HSE06's gap was nearly always narrower than the measured one, by 0.55 eV on average."}, "notes": ["HSE06's band edges were sought on its k-mesh, at points where the ground state's bands lie at or near their edges, and where its own levels pointed to a narrower gap. So a place that symmetry doesn't fix is usually taken from those bands, and is only rough.", "The change that spin–orbit coupling makes to the gap is from HSE06 made self-consistent with it.", "Coordinates of k are in the reciprocal axes of the conventional cell."], "structure": {"cell": {"a": 7.382, "b": 12.791, "c": 7.348, "beta": 109.2}, "sites": [["Y", "2a", 0, 0, 0], ["In", "2a", 0, 0.3328, 0], ["I", "4c", 0.2382, 0.1707, 0.2518], ["I", "4c", 0.2412, 0.3344, 0.7539], ["I", "4c", 0.2454, 0.4927, 0.2491]], "relaxed_in": "r²SCAN+rVV10", "starting_structure": "a calculated one from the Open Quantum Materials Database"}, "values": {"band_gap_eV": 2.4, "gap_type": "indirect", "valence_top_at": "zone-boundary point k = (0, 1, 0)", "conduction_bottom_at": "near k = (0.64, 0, −0.54)", "least_direct_gap_eV": 2.53, "least_direct_gap_at": "Γ", "band_gap_with_spin_orbit_eV": 2.1, "least_direct_gap_with_spin_orbit_eV": 2.21}, "ground_state": {"method": "r²SCAN+rVV10", "program": "dft", "energy_above_hull_meV_per_atom": 14, "band_gap_eV": 1.85, "band_gap_with_spin_orbit_eV": 1.61, "magnetic_order": "none"}, "run_times": {"this_property": ["HSE06 single point with band energies, 2 runs (8 atoms): 31 s (3×3×3 k-mesh, bands at 8 k-points) and 31 s (18 k-points, bands at 2 k-points) on 16 vCPUs (Intel Xeon).", "HSE06+SOC single point with band energies (8 atoms, 18 k-points, bands at 2 k-points): 2.7 min on 16 vCPUs (Intel Xeon).", "Together these used 59 vCPU-minutes."]}}